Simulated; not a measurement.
{"formula": "Pr2Ir2O7", "space_group": "Fd-3m", "property": "phonon-limited electrical resistivity", "method": {"name": "An attempt at harmonic phonons and their coupling to the electrons by linear response in r²SCAN, without spin–orbit coupling, and then at the Boltzmann equation, whose result our own script scales to the converged plasma energy", "program": "our DFT code", "known_error": "In our tests it gave 0.35 to 1.6 times the measured resistivities of 37 compounds, and typically 0.85 times, but no crystal in those tests has 4f moments."}, "notes": ["The 4f moments of Pr, which would scatter the carriers too, are left out. Spin–orbit coupling is left out, which may matter with Ir.", "The remaining notes are on the crystal's structure and ground state.", "Pr is calculated as trivalent, with its 4f electrons held in the core, so their moment and levels are left out. Its PAW file is pslibrary's, regenerated with an added f projector that was set by agreement with VASP.", "Without a U, r²SCAN can turn an insulating oxide or halide with moments into a metal.", "r²SCAN can give a metal moments that are too large, or that the real one lacks, and can choose the wrong order."], "caution": "Some of these results are doubtful; see the notes after them.", "structure": {"origin_choice": 2, "cell": {"a": 10.446}, "sites": [["Pr", "16c", 0, 0, 0], ["Ir", "16d", 0.5, 0.5, 0.5], ["O", "8a", 0.125, 0.125, 0.125], ["O", "48f", 0.4201, 0.125, 0.125]], "relaxed_in": "r²SCAN", "starting_structure": "a calculated one from the Materials Project"}, "values": {"resistivity_300K_microohm_cm": null}, "ground_state": {"method": "r²SCAN", "program": "our DFT code", "energy_above_hull_meV_per_atom": 13, "magnetic_order_without_4f_moments": "antiferromagnetic", "kind_of_order_is_decided_in_this_method": false}, "notes_on_the_results": {"notes": ["No value is given. The ground state has moments, which a run in PBEsol didn't keep, and this calculation is of the crystal without them.", "It is a semimetal or a poor metal, with a plasma energy of 0.8 eV in r²SCAN, whose few carriers depend too much on the functional and the mesh. The run's numbers follow all the same. They may be far off.", "Our DFT code relaxed the crystal again in r²SCAN, where its volume is 0.1% smaller. Linear response gave its harmonic phonons and their coupling to the electrons, on a mesh that stands for a supercell 15 Å wide. The electrons' smearing of 0.4 eV, with which the phonons were calculated, can hide a weak charge-density wave. For the sums over the Fermi surface, the phonons and their coupling were interpolated onto a much denser mesh.", "By the Boltzmann equation, phonons give a perfect crystal 297 μΩ cm at 300 K.", "Carriers, in r²SCAN: a plasma energy of 0.84 eV, 0.50 states per eV per atom at the Fermi level, and a root mean square speed of 0.08 × 10⁶ m/s. The density of states is averaged over much less than 0.1 eV, and a mean over that range differs from it.", "Scattering: λ = 0.32, and λ_tr = 0.33 with each collision counted by how much it turns the current. Half of λ_tr comes from phonons under 36.9 meV. The lifetime, by Drude's formula, is 23.1 fs.", "In μΩ cm, the resistivity is 1207 λ_tr over the square of the plasma energy in eV, times 0.83 for how fully 300 K excites the phonons, and times 0.64 for the rest: the current favours the states that scatter least, and the bands change within kT of the Fermi level. With only the temperature and the phonons' excitation changed, as in Ziman's formula, it rises by 0.445% per K at 300 K, and falls to 24.8 μΩ cm at 77 K, where that formula errs high. Half of the resistivity at 77 K comes from phonons under 14.7 meV.", "The mean free path, weighted by the current, is 1.92 nm. That is so short that a real crystal's resistivity would begin to saturate, below this value. A square wire 8 nm wide along an edge of the cubic cell would have 350 μΩ cm, if its walls scatter every electron diffusely. Wires in other directions may differ: in our two tests on cubic metals, they gave up to 7% more in NiAl, and about twice as much in ReO₃.", "By Drude's formula, the resistivity is scaled from the plasma energy on the Fermi surface's mesh to the converged one. The mean free path isn't scaled, and its change with the mesh isn't given. With an eighth of the points on the mesh for the Fermi surface, the resistivity comes out within 1%, and the wire's differs by under 1%. The full mesh's density of states is within 3% of the converged one. The phonons' own mesh wasn't refined.", "The remaining notes are on the crystal's structure and ground state.", "The magnetic order is undecided, since the lowest states are too close to rank with confidence.", "The ground state leaves out spin–orbit coupling, which is strong on Ir, and can change or remove the moments, and with them the order and any gap.", "A further run with spin–orbit coupling ended with markedly other moments than the ground state's, which may or may not be the coupling's doing."]}, "run_times": {"this_property": ["Our DFT code, r²SCAN single point, 2 runs (22 atoms): 6 s (3×3×3 k-mesh) and 14 s (7×7×7 k-mesh) on 4 vCPUs (AMD EPYC).", "Our DFT code, r²SCAN relaxation (22 atoms, 5×5×5 k-mesh, 5 steps): 6 s on 16 vCPUs (Intel Xeon).", "Our DFT code, r²SCAN DFPT electron–phonon coupling with its ground state, Boltzmann resistivity and Eliashberg equations (22 atoms, 4×4×4 k-mesh, 2×2×2 q-mesh, 12×12×12 fine k- and q-mesh): 16 min on 60 vCPUs (Intel Xeon).", "Together these used 16 vCPU-hours."]}}